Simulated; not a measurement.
{"fragment": "CH2C(CH)CH2", "formula": "C4H5", "face": "Ru(10-11)", "about": "Part of a network of reactions for the thermal atomic layer deposition of Ru on itself. The slab was cut from the crystal at rev-vdW-DF2's lattice (a = 2.711, c = 4.276 Å), and is 6.5 Å thick, with its lowest 50% of atoms held. In rev-vdW-DF2 its surface energy is 10% above that of the lowest face that was tried, (0001). In rev-vdW-DF2's tests of this slab with Cl, CO and an adatom, a finer k-mesh than the energies' moved an energy of adsorption by up to 0.02 eV (1.0%), a wider cell (where the site was the same) by 0.008 eV (0.4%), and more held layers by 0.09 eV (4.8%), where the percentages are of those energies' mean size.", "method": "Plane-wave PAW DFT. rev-vdW-DF2 made the structures and vibrations, from starts that learned potentials proposed, and r²SCAN+rVV10, optB88-vdW and RPBE are single points on those structures. optB88-vdW is close kin to rev-vdW-DF2, so their agreement shows little, and RPBE has no dispersion, so it binds large fragments too weakly. A star marks what is adsorbed. Each fragment is alone in its cell on a clean face, where a film that grows is crowded and rough. Energies are electronic, with no zero-point energy unless they say so. The slab is Ru56, with its lowest 28 atoms held, in a cell of 0.93 nm² by 22.5 Å, with a dipole correction. Its k-mesh is 2×2 shifted for structures and 3×3 for energies, which are extrapolated from a Gaussian smearing of 0.2 eV. Each energy had a search for lower electronic states. rev-vdW-DF2's also tested for a magnet, and the other methods have spin only where it found one. Free molecules and solids were relaxed in rev-vdW-DF2 too, in cells and meshes of their own, and each method has one cutoff for them and the slab. Atoms count as bonded within 1.22 times the sum of their covalent radii plus 0.1 Å, and hollows of different stacking aren't told apart. Wavenumbers are with the slab held still, so by the reduced mass the stretch of a bond to one of its atoms is too low, by up to about half where that atom is much the lighter.", "search": "The learned potential PET-MAD relaxed 112 starts, which were made by docking it at random sites. It then tried 64 changes to the lowest. Another learned potential relaxed 144 more starts. DFT relaxed 5 of the proposed structures.", "known_errors": ["Against 9 binding energies of H, O and small molecules on Ru, Rh and Ir, derived from measurements, the mean absolute error was 0.33 eV (29% of the mean size) in rev-vdW-DF2, 0.49 (43%) in r²SCAN+rVV10, 0.33 (29%) in optB88-vdW and 0.29 (25%) in RPBE. In rev-vdW-DF2, all of them were too strong. RPBE's error is mostly that of NH₃ and two alkanes, which it binds too weakly or not at all. In rev-vdW-DF2, 7 differences between them of over 0.2 eV (0.61 on average) were 25% off, and 100% had the right sign. So rev-vdW-DF2 missed our pass mark (0.2 eV and 25%, with differences under 50% off and 85% right in sign). Trends between faces are barely tested. No measured case had a halogen, a precursor or a large ligand, or was on Mo or a compound.", "A random 75 early fragments were searched again, about three times as hard and from another seed. In rev-vdW-DF2 that found a state over 0.1 eV lower (3% of a mean formation energy) in 6 of them, by at most 0.8 eV. The larger ones among them had had about 50 to 65 starts on PET-MAD, where later ones have 112."], "first_starts_that_became_something_else_on_PET-MAD": {"CH2C(CH)CH* + H*": 3, "cyclo[C(CH)CH2CH2]*": 2, "CH2CH2CCH*": 2, "CH2CCH2CH*": 1, "others": 1}, "formation_energy_eV": {"reaction": "4 CH4(g) → CH2C(CH)CH2* + 5.5 H2(g)", "rev-vdW-DF2": 2.56, "r²SCAN+rVV10": 2.8, "optB88-vdW": 2.68, "RPBE": 4.29, "range": "1.73 eV, 56% of their mean size (0.24 eV without RPBE)", "signs": "agree"}, "in_rev-vdW-DF2": {"bonded": "C to 2 Ru (×2); C to 1 Ru (×2)", "bonds_to_the_slab_Å": {"C1–Ru(s)": [2.07, 2.07], "C3–Ru(s)": [2.43, 2.46], "C4–Ru(s)": [2.15], "C7–Ru(s)": [2.15]}, "own_bonds_Å": {"C1–H2": 1.11, "C1–C3": 1.48, "C3–C4": 1.46, "C4–H5": 1.1, "C4–H6": 1.09, "C3–C7": 1.46, "C7–H8": 1.1, "C7–H9": 1.09}, "bader_charge_e": -0.63, "bader_charges_e": {"C1": -0.37, "H2": 0.05, "C3": -0.08, "C4": -0.17, "H5": 0.01, "H6": 0.05, "C7": -0.17, "H8": 0.01, "H9": 0.05}, "work_function_eV": {"clean": 5.2, "with_it": 4.59}, "d_band_centre_of_the_bonded_atoms_when_clean_eV": -1.38, "largest_move_of_a_slab_atom_Å": 0.09, "wavenumbers_cm-1": "87 154 250 342 370 394 460 491 550 562 653 689 818 875 933 961 971 1037 1220 1245 1391 1405 2881 2942 2958 3048 3057", "poses_and_their_eV_above_it_on_the_structures_mesh": [["C to 2 Ru (×2); C to 1 Ru (×2)", 0.0], ["C to 2 Ru (×3); C to 1 Ru", 0.02], ["C to 2 Ru; C to 1 Ru (×3)", 0.03], ["C to 2 Ru (×2); C to 1 Ru (×2)", 0.03], ["C to 2 Ru; C to 1 Ru (×3)", 0.25]], "structure_Å": "C1 0.00 0.00 1.43; H2 -0.66 0.00 2.32; C3 1.46 -0.02 1.69; C4 2.14 -1.29 1.90; H5 3.13 -1.23 2.37; H6 1.53 -2.11 2.28; C7 2.19 1.23 1.88; H8 3.18 1.14 2.35; H9 1.61 2.07 2.28; Ru(s) -0.66 1.42 0.07; Ru(s) -0.66 -1.41 0.06; Ru(s) 2.02 -1.38 -0.24; Ru(s) 2.02 1.37 -0.25"}, "run_times": ["a search for a fragment's poses with the learned potential PET-MAD (65 atoms): 417 s on 16 vCPUs (Intel Xeon).", "relaxations with a learned potential, and not DFT (65 atoms): 18 s on one shared H100.", "rev-vdW-DF2 relaxation of a slab, 6 runs (56 to 65 atoms): 27 to 257 s each on 16 vCPUs (AMD EPYC, Intel Xeon).", "rev-vdW-DF2 single point on a slab, with a search for lower electronic states, 4 runs (56 to 65 atoms): 19 to 447 s each on 16 vCPUs (AMD EPYC, Intel Xeon).", "r²SCAN+rVV10 single point on a slab, with a search for lower electronic states, 2 runs (56 to 65 atoms): 134 to 448 s each on 16 vCPUs (AMD EPYC, Intel Xeon).", "optB88-vdW single point on a slab, with a search for lower electronic states, 2 runs (56 to 65 atoms): 45 s each on 16 vCPUs (AMD EPYC).", "RPBE single point on a slab, with a search for lower electronic states, 2 runs (56 to 65 atoms): 29 to 65 s each on 16 vCPUs (AMD EPYC, Intel Xeon).", "rev-vdW-DF2 force constants of an adsorbate by finite differences in the DFT code, 2 runs (65 atoms): 332 to 527 s each on 16 vCPUs (AMD EPYC, Intel Xeon)."]}